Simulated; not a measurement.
{"formula": "Li3PO4", "space_group": "Pmn2_1", "property": "point defect", "of": {"defect": "O vacancy", "site": ["O", "2a", 0, 0.8198, 0.8285]}, "method": {"name": "DD-RSH-CAM supercell at one k-point, with the atoms held where r²SCAN left them after a search in PBEsol, and corrected for its size", "program": "VASP 6.6.1, with our DFT code for the band gap and the permittivities, and pydefect 0.10.1 for the correction", "known_error": "Seven anion vacancies' levels were 0.2 eV from measured ones on average."}, "notes": ["Only the nearest neighbours are listed, so longer bonds may be left out.", "The remaining notes are on the crystal's structure and ground state.", "The gap in r²SCAN is typically 20 to 30% too narrow, by our tests."], "caution": "Some of these results are doubtful; see the notes after them.", "values": {"host_band_gap_eV": 10.94, "stable_charges": [2, 1, 0], "further_charges_may_be_stable": true, "transition_levels": [{"charges": "+2/+1", "above_valence_band_eV": 4.77, "below_conduction_band_eV": 6.17}, {"charges": "+1/0", "above_valence_band_eV": 4.84, "below_conduction_band_eV": 6.1}]}, "structure": {"cell": {"a": 6.086, "b": 5.213, "c": 4.83}, "sites": [["Li", "2a", 0, 0.1581, 0], ["Li", "4b", 0.2473, 0.3272, 0.5009], ["P", "2a", 0, 0.8254, 0.509], ["O", "2a", 0, 0.1065, 0.4072], ["O", "2a", 0, 0.8198, 0.8285], ["O", "4b", 0.2082, 0.6865, 0.4026]], "relaxed_in": "r²SCAN", "starting_structure": "a measured one from the Crystallography Open Database"}, "ground_state": {"method": "r²SCAN", "program": "our DFT code", "energy_above_hull_meV_per_atom": 0, "magnetic_order": "none"}, "notes_on_the_results": {"notes": ["Charges from +2 to 0 were calculated, in a supercell of 128 atoms whose images lie 11.4 Å apart. There, at one mean-value k-point, away from Γ, VASP relaxed eight defect structures with PBEsol, and then, with r²SCAN, the best at each charge that the defect held. A relaxation stops, often at its first step in the second functional, once it is predicted to gain under 4 meV more in the first or 8 meV in the second, and that gain is counted. One that runs out of steps may have up to 50 meV left. The size correction (after Kumagai and Oba) uses a static permittivity of 5.0 to 5.7 by axis. Of three sites it is on the one that is lowest at a charge of +2, by 0.94 and 1.14 eV in PBEsol. Its other charges were started only there, and on another site its levels may differ.", "VASP then ran DD-RSH-CAM on three of the defect's structures and on the perfect cell, with the atoms held. Those are the states that were stable in r²SCAN or might become so, and the hybrid hasn't tested any other charge. The valence-band top is the perfect cell's highest level, moved by r²SCAN's step from its k-point to the true top, and the gap of 10.9 eV is DD-RSH-CAM's by our DFT code. DD-RSH-CAM's share of exact exchange falls from 100% at short range to 41% at long range, which is the inverse of the crystal's electronic permittivity, and is half way between at 0.3 Å.", "As the Fermi level rises through the gap, the defect's charge goes from +2 to +1, then 0. (+2/+1) lies 4.77 eV above the valence-band top and 6.17 eV below the conduction-band bottom. (+1/0) lies 4.84 eV above the valence-band top and 6.10 eV below the conduction-band bottom. No negative state was found to be stable in the gap.", "Counting from the valence-band top, the study from r²SCAN's energies, in HSE06's gap of 8.0 eV, has (+2/+1) at 2.46 eV; (+1/0) at 2.71 eV. That puts (+2/+1) 5.55 eV and (+1/0) 5.30 eV below HSE06's conduction-band bottom.", "At a charge of +2, one P atom nearby moves 1.1 Å away from the site, and then has 4 O at 1.51 to 1.73 Å. At a charge of +1, with one unpaired electron and 94% of the atoms' spin on one P and three O, its nearest P (at first 1.54 Å away) moves about 0.05 Å outwards. At a charge of 0, its nearest P (at first 1.54 Å away) moves about 0.2 Å inwards.", "At a charge of 0, DD-RSH-CAM leaves a force of 1.8 eV/Å, net of any in the perfect cell, on an atom, so that state might gain up to some tenths of an eV by relaxing.", "No run was made at a negative charge, since the search stops where PBEsol shows no level of the defect's own for more electrons, so such a state isn't ruled out.", "The charge +1 is stable by only 0.04 eV, which is within this method's error, so it may not be stable at all. In our tests on nine oxides of Zn, Cd or main-group metals, DD-RSH-CAM's gap was always wider than the measured one, by 0.7 eV on average. So this gap may be too wide, and levels may lie nearer one edge or both than is given."]}, "run_times": {"this_property": ["Our DFT code, r²SCAN DFPT permittivity and Born charges with their ground state (16 atoms, 72 k-points, further k-points of its own for the field's response): 19 s on 4 vCPUs (Intel Xeon 6975P-C).", "Our DFT code, RPA@r²SCAN dielectric matrix at one q-point with its ground state (16 atoms, 4 k-points, 639 empty bands, 150 eV screening cutoff): 12 s on 16 vCPUs (AMD EPYC).", "Our DFT code, DD-RSH-CAM single point (16 atoms, 36 k-points): 17 s on 16 vCPUs (AMD EPYC).", "Our DFT code, DD-RSH-CAM's screened stand-in single point with band energies (16 atoms, 36 k-points, bands at 4 k-points): 31 s on 16 vCPUs (AMD EPYC).", "Our DFT code, r²SCAN single point (16 atoms, 72 k-points): 5 s on 4 vCPUs (AMD EPYC 9R45).", "Our DFT code, HSE06 single point with band energies (16 atoms, 36 k-points, bands at 4 k-points): 35 s on 16 vCPUs (AMD EPYC).", "Our DFT code, r²SCAN single point with band energies (16 atoms, 108 k-points, bands at 4 k-points): 9 s on 4 vCPUs (AMD EPYC).", "Our DFT code, r²SCAN DFPT Γ-point phonons, permittivity and Born charges with their ground state (16 atoms, 72 k-points, further k-points of its own for the field's response): 23 s on 16 vCPUs (AMD EPYC).", "pydefect, finite-size charge corrections, 10 runs: 2 to 3 s each on 4 vCPUs, summing to 24 s.", "Its runs, timed or not, include those on the perfect crystal, and the semilocal search for the defect's structures."]}}